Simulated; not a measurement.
{"title": "SiH₂Cl₂(g) → SiHCl₂* + H*, at an adatom and the nearest rest atom (bare Si and bare Si) on Si(111)-2×2 with adatoms", "sort": "dissociative adsorption", "process": "epitaxy on Si from the vapour, or its doping, pretreatment or contamination", "equation": "SiH₂Cl₂(g) → SiHCl₂* + H*", "surface": "Si(111)-2×2 with adatoms: one adatom over a second-layer atom (the T4 site) and one rest atom in each 2×2 unit, as a model of the clean face's larger reconstruction. It is clean. The site is an adatom and the nearest rest atom (Si and Si), which are bare. In the equation, * marks a group on the surface.", "molecules": ["dichlorosilane"], "series": [{"series": "dissociative adsorption, as the face changes (reaction: SiH₂Cl₂(g) → SiHCl₂* + H*; crystal: Si; cover of the other sites: none)", "what_changes": "the face", "here": "(111)-2×2 with adatoms, at an adatom and the nearest rest atom (bare Si and bare Si)"}, {"series": "dissociative adsorption, as the reaction changes (crystal: Si; face: (111)-2×2 with adatoms; cover of the other sites: none; at an adatom and the nearest rest atom (bare Si and bare Si))", "what_changes": "the reaction", "here": "SiH₂Cl₂(g) → SiHCl₂* + H*"}, {"series": "dissociative adsorption, as the crystal changes (reaction: SiH₂Cl₂(g) → SiHCl₂* + H*; face: (111)-2×2 with adatoms; cover of the other sites: none; site: an adatom and the nearest rest atom)", "what_changes": "the crystal", "here": "Si, at an adatom and the nearest rest atom (bare Si and bare Si)"}], "method": {"slab": "The slab has 8 atomic layers, and was built at the bulk's r²SCAN+rVV10 lattice constants. Its lowest two layers are held, as is the underside's ending of H. The top's reconstruction and cover were chosen, and weren't tested against others. For this record DFT relaxed all but the 36 held atoms of the slab's 111 (Si₉₉H₁₂), in a periodic cell of 13.31 by 13.31 Å at 60° (1.54 nm²) that is 30 Å high.", "dft": "Plane-wave PAW DFT in our DFT code, with a cutoff of 510 eV (around which the plane waves fade out), a 2×2 mesh of k-points shifted from Γ by 0.5 and 0.5 of a step, Gaussian smearing of 0.02 eV and a dipole correction. Each gas is one molecule in a box, at the same cutoff. Structures were converged on r²SCAN+rVV10's own forces, to 0.03 eV/Å unless a doubt says otherwise, by our optimiser, in which a learned potential only chooses the next point. Each energy is then a single point with a search for lower electronic states, magnetic ones included. The values in HSE06-D3(BJ), rev-vdW-DF2 and RPBE are such single points on r²SCAN+rVV10's structures, and not those methods' own minima or saddles. RPBE has no dispersion term, so can put a state that dispersion binds, as it does a large adsorbed molecule, far too high. The values on a finer k-mesh are single points on the same structures. VASP 6.6.1 repeated r²SCAN+rVV10's single points, with its own PAW datasets and a cutoff of 600 eV.", "search": "Paths were searched with the potential PET-MAD (PET-MAD-S 1.6, learned from r²SCAN without spin), with D3(BJ) added. From 4 choices of reacting atoms it relaxed 108 poses with the bonds half made, tried to climb from 16 of them to saddles, and drove the bonds from 10 other starts, and found 6 paths, repeats included. The choices were of these sorts: SiHCl₂ goes to the Si adatom and H to the Si rest atom; SiHCl₂ goes to the Si rest atom and H to the Si adatom. 2 of the lowest paths were then tried in DFT. The record gives one that runs downhill from the gas if there is one, and otherwise the lowest, preferring those without side reactions. Each saddle has a negative curvature in DFT, and was followed down on both sides. A lower path, or another reaction altogether, may exist. Any barrier between the gas and the path's start wasn't searched for in DFT.", "zero_point_terms": "They are harmonic, from the vibrations of 16 atoms at and around the reacting bonds, with all the others held. Each is for r²SCAN+rVV10's own states, and needn't suit a method whose value is between others.", "warnings": "The optimiser's points go through the program's interface for dynamics, which can warn of a trajectory's energy whenever the search jumps to an unrelated structure. A real change of electronic state at a given structure shows against its single point, and is then listed as a doubt."}, "known_errors": ["This sort of step missed our check against measurements. Against 3 measured activation energies of hydrides' and HCl's sticking on Si(001) and Ge(001), with zero-point terms added and the lowest of our mechanisms for each, r²SCAN+rVV10 was off by 0.33 eV on average (98% of their mean size), and too low in each. On the same structures the error was 0.26 eV (77%) in HSE06-D3(BJ), 0.21 eV (62%) in rev-vdW-DF2, 0.19 eV (57%) in RPBE. An apparent activation energy of sticking is only a rough measure of the saddle's energy from the gas.", "In 94 random steps of this kind, a second search with two to four times the tries found a path more than 0.1 eV lower, or one with no barrier, in 6, where barriers averaged 1.0 eV. Six slower ones hadn't ended, and neither search can find a mechanism that wasn't among its routes.", "On our structures, mostly of non-metals, VASP's single points repeated 133 of r²SCAN+rVV10's barriers to 0.008 eV on average (1% of their mean size), and 159 reaction energies to 0.012 eV (1%). A finer k-mesh moved such values by under 0.01 eV on average (under 1%), and by 0.17 eV at most.", "Energies are electronic ones, extrapolated to no smearing, with no zero-point, thermal or entropy terms and no spin–orbit coupling. They hold for this slab and coverage, and the slab's size wasn't varied for this case."], "reacting_bonds": {"site_and_mechanism": "SiHCl₂ goes to the Si adatom and H to the Si rest atom", "bonds_to_form": ["Si112–Si110", "H115–Si3"], "bonds_to_break": ["Si112–H115"], "bonds_free_to_break_or_stay": ["Si110–Si4"]}, "outcome": "One saddle was found on the path.", "values": [{"quantity": "barrier", "definition": "The energy of the saddle less that of the path's start.", "eV": {"r²SCAN+rVV10": 0.65, "HSE06-D3(BJ)": 0.64, "rev-vdW-DF2": 0.6, "RPBE": 0.65, "r²SCAN+rVV10 on a finer k-mesh": 0.65, "r²SCAN+rVV10 in VASP": 0.66}, "agreement": "The slab's 3 methods with dispersion span 0.05 eV, or 8% of r²SCAN+rVV10's value.", "zero_point_term_to_add_eV": {"r²SCAN+rVV10": -0.1}}, {"quantity": "saddle's energy from the gas", "definition": "The energy of the saddle less that of the reactants apart. It's negative where the saddle lies below the gas's level.", "eV": {"r²SCAN+rVV10": 0.27, "HSE06-D3(BJ)": 0.1, "rev-vdW-DF2": 0.21, "RPBE": 0.84, "r²SCAN+rVV10 on a finer k-mesh": 0.27, "r²SCAN+rVV10 in VASP": 0.27}, "agreement": "The slab's 3 methods with dispersion agree on the sign, and span 0.17 eV, or 63% of r²SCAN+rVV10's value. RPBE, without dispersion, has the same sign as r²SCAN+rVV10.", "zero_point_term_to_add_eV": {"r²SCAN+rVV10": -0.09}}, {"quantity": "reverse barrier", "definition": "The energy of the saddle less that of the path's end.", "eV": {"r²SCAN+rVV10": 2.18, "HSE06-D3(BJ)": 2.23, "rev-vdW-DF2": 1.92, "RPBE": 2.23, "r²SCAN+rVV10 on a finer k-mesh": 2.18, "r²SCAN+rVV10 in VASP": 2.19}, "agreement": "The slab's 3 methods with dispersion span 0.31 eV, or 14% of r²SCAN+rVV10's value.", "zero_point_term_to_add_eV": {"r²SCAN+rVV10": -0.12}}, {"quantity": "largest rise", "definition": "Each method's own largest rise from one state to a later one, between the reactants and the products, among the states that it calculated. In r²SCAN+rVV10 it's from the path's start to the saddle.", "eV": {"r²SCAN+rVV10": 0.65, "HSE06-D3(BJ)": 0.64, "rev-vdW-DF2": 0.6, "RPBE": 0.84, "r²SCAN+rVV10 on a finer k-mesh": 0.65, "r²SCAN+rVV10 in VASP": 0.66}, "agreement": "The slab's 3 methods with dispersion span 0.05 eV, or 8% of r²SCAN+rVV10's value.", "zero_point_term_to_add_eV": {"r²SCAN+rVV10": -0.1}}, {"quantity": "adsorption energy", "definition": "The energy of the path's start less that of the reactants apart. It's negative where the gas binds, before it reacts. Only places near the reacting sites were searched.", "eV": {"r²SCAN+rVV10": -0.38, "HSE06-D3(BJ)": -0.53, "rev-vdW-DF2": -0.39, "RPBE": 0.18, "r²SCAN+rVV10 on a finer k-mesh": -0.38, "r²SCAN+rVV10 in VASP": -0.39}, "agreement": "The slab's 3 methods with dispersion agree on the sign, and span 0.15 eV, or 39% of r²SCAN+rVV10's value. RPBE, without dispersion, has the opposite sign to r²SCAN+rVV10.", "zero_point_term_to_add_eV": {"r²SCAN+rVV10": 0.01}}, {"quantity": "reaction energy", "definition": "The energy of the path's end less that of the reactants apart. It's negative where the step releases energy. The product is the minimum in which this path ends, and may not be the lowest.", "eV": {"r²SCAN+rVV10": -1.9, "HSE06-D3(BJ)": -2.13, "rev-vdW-DF2": -1.71, "RPBE": -1.39, "r²SCAN+rVV10 on a finer k-mesh": -1.91, "r²SCAN+rVV10 in VASP": -1.92}, "agreement": "The slab's 3 methods with dispersion agree on the sign, and span 0.42 eV, or 22% of r²SCAN+rVV10's value. RPBE, without dispersion, has the same sign as r²SCAN+rVV10.", "zero_point_term_to_add_eV": {"r²SCAN+rVV10": 0.03}}, {"quantity": "reaction energy to the lowest product found", "definition": "The same equation's energy, to the lowest product of a separate search over sites and conformers, which a learned potential proposed and DFT relaxed. No path to that product was calculated. This case's series take this value. Its route or site, before it relaxed: SiHCl₂ goes to the Si rest atom and H to the Si adatom. In it Si3 is bonded to Si15, Si17, Si14 and Si112; Si110 is bonded to H115, Si6, Si2, Si4 and Si16; Si112 is bonded to H116, Cl113, Cl114 and Si3; H115 is bonded to Si110. It's the lower of the two in r²SCAN+rVV10, but in RPBE the product of the plain reaction energy lies lower.", "eV": {"r²SCAN+rVV10": -2.07, "HSE06-D3(BJ)": -2.37, "rev-vdW-DF2": -1.88, "RPBE": -1.24, "r²SCAN+rVV10 on a finer k-mesh": -2.07, "r²SCAN+rVV10 in VASP": -2.09}, "agreement": "The slab's 3 methods with dispersion agree on the sign, and span 0.49 eV, or 24% of r²SCAN+rVV10's value. RPBE, without dispersion, has the same sign as r²SCAN+rVV10."}], "rate_constants": {"about": "log₁₀ of rates in s⁻¹ over one saddle at one site, by harmonic transition-state theory. Each takes its method's energies, and r²SCAN+rVV10's quantum vibrations of the atoms that the zero-point terms cover, with those under 50 cm⁻¹ raised to that. The spread is that of the methods with dispersion. It isn't the whole error, since tunnelling, other paths, anharmonic motion and the other atoms' entropy are left out. None is given where a barrier is too low for the theory, or from a molecule that the method binds by under 3kT. They haven't been checked against measurements, and aren't rates of growth or etching.", "tables": [{"of": "From the gas over the saddle. It's for a free site and an ideal gas at 1 Torr, and holds while adsorbed molecules mostly desorb again. None is given where they would mostly fill the site.", "rates": [{"celsius": 400, "log10_per_second": {"r²SCAN+rVV10": -0.2, "HSE06-D3(BJ)": 1.0, "rev-vdW-DF2": 0.2, "RPBE": -4.5}, "spread_in_decades": 1.2}, {"celsius": 600, "log10_per_second": {"r²SCAN+rVV10": 0.3, "HSE06-D3(BJ)": 1.3, "rev-vdW-DF2": 0.7, "RPBE": -3.0}, "spread_in_decades": 1.0}, {"celsius": 800, "log10_per_second": {"r²SCAN+rVV10": 0.7, "HSE06-D3(BJ)": 1.5, "rev-vdW-DF2": 1.0, "RPBE": -1.9}, "spread_in_decades": 0.8}, {"celsius": 1000, "log10_per_second": {"r²SCAN+rVV10": 1.0, "HSE06-D3(BJ)": 1.7, "rev-vdW-DF2": 1.3, "RPBE": -1.2}, "spread_in_decades": 0.7}]}, {"of": "From the path's start over the saddle. The molecule can desorb instead, so this doesn't rank gases by how readily they react.", "rates": [{"celsius": 400, "log10_per_second": {"r²SCAN+rVV10": 7.9, "HSE06-D3(BJ)": 8.0, "rev-vdW-DF2": 8.3, "RPBE": null}, "spread_in_decades": 0.4}, {"celsius": 600, "log10_per_second": {"r²SCAN+rVV10": 8.9, "HSE06-D3(BJ)": 8.9, "rev-vdW-DF2": 9.2, "RPBE": null}, "spread_in_decades": 0.3}, {"celsius": 800, "log10_per_second": {"r²SCAN+rVV10": 9.5, "HSE06-D3(BJ)": 9.6, "rev-vdW-DF2": 9.7, "RPBE": null}, "spread_in_decades": 0.2}, {"celsius": 1000, "log10_per_second": {"r²SCAN+rVV10": 9.9, "HSE06-D3(BJ)": 10.0, "rev-vdW-DF2": 10.1, "RPBE": null}, "spread_in_decades": 0.2}]}, {"of": "Backwards from the path's end over the saddle.", "rates": [{"celsius": 400, "log10_per_second": {"r²SCAN+rVV10": -2.0, "HSE06-D3(BJ)": -2.4, "rev-vdW-DF2": -0.1, "RPBE": -2.4}, "spread_in_decades": 2.3}, {"celsius": 600, "log10_per_second": {"r²SCAN+rVV10": 1.6, "HSE06-D3(BJ)": 1.3, "rev-vdW-DF2": 3.1, "RPBE": 1.3}, "spread_in_decades": 1.8}, {"celsius": 800, "log10_per_second": {"r²SCAN+rVV10": 3.9, "HSE06-D3(BJ)": 3.7, "rev-vdW-DF2": 5.1, "RPBE": 3.7}, "spread_in_decades": 1.4}, {"celsius": 1000, "log10_per_second": {"r²SCAN+rVV10": 5.5, "HSE06-D3(BJ)": 5.3, "rev-vdW-DF2": 6.5, "RPBE": 5.3}, "spread_in_decades": 1.2}]}]}, "notes": ["HSE06-D3(BJ)'s values are less sure, since the program warned of the saddle (dispersion reference change)."], "states": {"about": "All of these are r²SCAN+rVV10's, unless a key names another method. An atom's number is its place in the cell, and a bonded neighbour is any atom within about 1.3 times the sum of the covalent radii, which at a saddle can be a mere contact. Energies count from the surface before the step, with any arriving gas far away. An imaginary wavenumber is from DFT's curvature along a direction that the optimiser's model gave, so its size is a lower limit. Stiff vibrations are the harmonic ones above 1300 cm⁻¹, of the atoms around the reacting bonds alone. Bader's charges are left out where their basins were doubtful, and on a slab with covalent bonds between like atoms, where their signs can mislead. Löwdin's are on another scale, and are too positive by the electrons that their orbitals miss, as their mean shows. A slab's gap and edges are those of the whole thin slab at its k-points, surface states and underside included, so they aren't the material's own. Those points omit Γ, so they can overstate even the slab's gap, and serve only to compare states. Where a molecule has no bound empty level, its LUMO is a state of its box. The dipole is the whole cell's, and is positive where its positive end is on top.", "in_order": [{"state": "the surface before the step", "is": "a minimum", "lengths_Å": {"Si110–Si4": 2.47}, "bonded_neighbours_Å": {"Si3": "Si15 2.35, Si17 2.35, Si14 2.35", "Si4": "Si16 2.39, Si13 2.40, Si18 2.40, Si110 2.47", "Si110": "Si16 2.40, Si2 2.46, Si4 2.47, Si6 2.47"}, "loewdin_charges_e": {"Si3": -0.18, "Si4": 0.07, "Si110": 0.15, "mean of all atoms": 0.04}, "gap_eV": {"r²SCAN+rVV10": 0.8, "HSE06-D3(BJ)": 1.12}, "band_edges_from_the_vacuum_eV": {"r²SCAN+rVV10": {"highest_filled": -5.12, "lowest_empty": -4.32}, "HSE06-D3(BJ)": {"highest_filled": -5.25, "lowest_empty": -4.12}}, "dipole_e_Å": -0.23}, {"state": "the arriving gas", "is": "a molecule of SiH₂Cl₂", "lengths_Å": {"Si112–H115": 1.47}, "stiff_vibrations_per_cm": [2268, 2280], "bonded_neighbours_Å": {"Si112": "H115 1.47, H116 1.47, Cl113 2.04, Cl114 2.04", "H115": "Si112 1.47"}, "loewdin_charges_e": {"Si112": 0.97, "H115": -0.08, "mean of all atoms": 0.07}, "homo_lumo_gap_eV": {"r²SCAN+rVV10": 7.38, "HSE06-D3(BJ)": 8.03}}, {"state": "the path's start", "is": "a minimum", "energy_eV": -0.38, "lengths_Å": {"Si112–Si110": 4.06, "H115–Si3": 3.13, "Si112–H115": 1.47, "Si110–Si4": 2.46}, "stiff_vibrations_per_cm": [2239, 2275], "bonded_neighbours_Å": {"Si3": "Si15 2.35, Si14 2.35, Si17 2.36", "Si4": "Si16 2.39, Si18 2.40, Si13 2.40, Si110 2.46", "Si110": "Si16 2.40, Si6 2.46, Si4 2.46, Si2 2.47", "Si112": "H116 1.47, H115 1.47, Cl113 2.05, Cl114 2.05", "H115": "Si112 1.47"}, "loewdin_charges_e": {"Si3": -0.2, "Si4": 0.07, "Si110": 0.14, "Si112": 0.94, "H115": -0.08, "mean of all atoms": 0.04}, "gap_eV": {"r²SCAN+rVV10": 0.8, "HSE06-D3(BJ)": 1.12}, "dipole_e_Å": -0.1}, {"state": "the saddle", "is": "a saddle", "energy_eV": 0.27, "lengths_Å": {"Si112–Si110": 3.17, "H115–Si3": 1.81, "Si112–H115": 1.71, "Si110–Si4": 2.46}, "angles_deg": {"H115–Si112–Si110": 88, "Si4–Si110–Si112": 170, "Si112–H115–Si3": 164}, "imaginary_wavenumber_per_cm": 448, "stiff_vibrations_per_cm": [2156], "bonded_neighbours_Å": {"Si3": "H115 1.81, Si17 2.34, Si14 2.34, Si15 2.34", "Si4": "Si16 2.39, Si18 2.41, Si13 2.41, Si110 2.46", "Si110": "Cl113 2.42, Si6 2.43, Si2 2.44, Si4 2.46, Si16 2.50", "Si112": "H116 1.49, H115 1.71, Cl114 2.08, Cl113 2.25", "H115": "Si112 1.71, Si3 1.81"}, "loewdin_charges_e": {"Si3": -0.06, "Si4": 0.04, "Si110": 0.24, "Si112": 0.63, "H115": -0.05, "mean of all atoms": 0.04}, "gap_eV": {"r²SCAN+rVV10": 0.6, "HSE06-D3(BJ)": 0.89}, "dipole_e_Å": -0.14, "other_bonds_since_the_reactants": "Si110–Cl113 formed"}, {"state": "the path's end", "is": "a minimum", "energy_eV": -1.9, "lengths_Å": {"Si112–Si110": 2.34, "H115–Si3": 1.49, "Si112–H115": 4.83, "Si110–Si4": 2.46}, "stiff_vibrations_per_cm": [2159, 2232], "bonded_neighbours_Å": {"Si3": "H115 1.49, Si15 2.34, Si14 2.34, Si17 2.34", "Si4": "Si16 2.37, Si13 2.41, Si18 2.41, Si110 2.46", "Si110": "Si112 2.34, Si6 2.45, Si4 2.46, Si2 2.46, Si16 2.66", "Si112": "H116 1.48, Cl113 2.05, Cl114 2.06, Si110 2.34", "H115": "Si3 1.49"}, "loewdin_charges_e": {"Si3": 0.16, "Si4": 0.03, "Si110": 0.06, "Si112": 0.81, "H115": -0.04, "mean of all atoms": 0.04}, "gap_eV": {"r²SCAN+rVV10": 0.72, "HSE06-D3(BJ)": 1.03}, "dipole_e_Å": -0.3}]}, "structures": {"about": "Positions in Å of the reacting groups and the atoms that hold them, with the vacuum along +z. The slab is periodic in its plane, so two bonded atoms may be printed a cell apart. The minima and saddles are r²SCAN+rVV10's.", "the path's start": "Si2 8.93 0.10 17.57; Si3 5.54 1.92 18.16; Si4 12.09 1.93 17.57; Si6 8.93 3.75 17.57; Si13 13.24 -0.13 17.06; Si14 6.58 0.13 17.06; Si15 3.47 1.93 17.05; Si16 9.98 1.93 16.44; Si17 6.58 3.72 17.06; Si18 13.24 3.97 17.06; Si110 9.99 1.93 18.85; Si112 7.78 4.11 21.47; Cl113 9.64 3.44 22.02; Cl114 7.94 5.89 20.49; H115 7.16 3.12 20.56; H116 7.00 4.34 22.71", "the saddle": "Si2 8.97 0.14 17.61; Si3 5.55 1.93 17.93; Si4 12.07 1.93 17.62; Si6 8.97 3.71 17.60; Si13 13.22 -0.11 17.07; Si14 6.63 0.07 17.03; Si15 3.39 1.93 17.05; Si16 10.00 1.93 16.42; Si17 6.63 3.79 17.01; Si18 13.22 3.97 17.07; Si110 9.98 1.93 18.92; Si112 7.48 2.44 20.80; Cl113 9.64 2.10 21.30; Cl114 7.28 4.51 20.85; H115 6.48 1.97 19.49; H116 6.94 2.00 22.11", "the path's end": "Si2 9.01 0.17 17.63; Si3 5.55 1.92 17.77; Si4 12.00 1.92 17.63; Si6 9.01 3.67 17.63; Si13 13.20 -0.10 17.08; Si14 6.68 0.02 17.03; Si15 3.34 1.92 17.01; Si16 9.99 1.92 16.39; Si17 6.68 3.83 17.03; Si18 13.20 3.95 17.08; Si110 9.99 1.92 19.04; Si112 9.87 2.07 21.38; Cl113 11.24 3.46 22.02; Cl114 7.97 2.72 21.85; H115 5.53 1.92 19.27; H116 10.10 0.83 22.14"}, "run_times": ["relaxations with the learned potential PET-MAD and D3(BJ) (111 atoms): 31 s on 8 vCPUs (AMD EPYC).", "search for the step's paths with the learned potential PET-MAD and D3(BJ) (116 atoms): 2,482 s on 16 vCPUs (AMD EPYC).", "r²SCAN+rVV10 relaxation in our DFT code, with the learned potential PET-MAD choosing the steps, 7 runs (111 to 116 atoms): 46 to 284 s each on 16 vCPUs (AMD EPYC, Intel Xeon).", "r²SCAN+rVV10 single point in our DFT code, with a search for lower electronic states, 12 runs (111 to 116 atoms): 126 to 772 s each on 16 vCPUs (AMD EPYC, AMD EPYC 9755, Intel Xeon).", "r²SCAN+rVV10 relaxation of a molecule in our DFT code, with the learned potential PET-MAD choosing the steps (5 atoms): 17 s on 8 vCPUs (AMD EPYC).", "r²SCAN+rVV10 single point of a molecule in our DFT code, with a search for lower electronic states, 2 runs (5 atoms): 21 to 22 s each on 8 vCPUs (AMD EPYC).", "r²SCAN+rVV10 search for saddles and their ends in our DFT code, with the learned potential PET-MAD choosing the steps (116 atoms): 1,283 s on 16 vCPUs (AMD EPYC).", "search for the lowest product with the learned potential PET-MAD and D3(BJ) (116 atoms): 167 s on 16 vCPUs (Intel Xeon).", "rev-vdW-DF2 single point in our DFT code, with a search for lower electronic states, 2 runs (111 to 116 atoms): 88 to 223 s each on 16 vCPUs (AMD EPYC, AMD EPYC 9755).", "RPBE single point in our DFT code, with a search for lower electronic states, 2 runs (111 to 116 atoms): 73 to 180 s each on 16 vCPUs (AMD EPYC, AMD EPYC 9755).", "HSE06-D3(BJ) single point in our DFT code, with a search for lower electronic states (116 atoms): 23 s on one H100.", "rev-vdW-DF2 single point of a molecule in our DFT code, with a search for lower electronic states (5 atoms): 11 s on 8 vCPUs (AMD EPYC).", "RPBE single point of a molecule in our DFT code, with a search for lower electronic states (5 atoms): 7 s on 8 vCPUs (AMD EPYC).", "HSE06-D3(BJ) single point of a molecule in our DFT code, with a search for lower electronic states (5 atoms): 16 s on 8 vCPUs (AMD EPYC).", "HSE06-D3(BJ) single point in our DFT code, with a search for lower electronic states (111 atoms): 20 s on one H200.", "rev-vdW-DF2 single points on 3 structures in our DFT code, with a search for lower electronic states (116 atoms): 541 s on 16 vCPUs (AMD EPYC).", "RPBE single points on 3 structures in our DFT code, with a search for lower electronic states (116 atoms): 441 s on 16 vCPUs (AMD EPYC).", "HSE06-D3(BJ) single points on 3 structures in our DFT code, with a search for lower electronic states (116 atoms): 48 s on one H200.", "r²SCAN+rVV10 single points on 3 structures in our DFT code, with a search for lower electronic states (116 atoms): 1,683 s on 16 vCPUs (AMD EPYC).", "r²SCAN+rVV10 force constants by finite differences in our DFT code, 4 runs (111 to 116 atoms): 560 to 1,678 s each on 16 vCPUs (AMD EPYC).", "r²SCAN+rVV10 force constants by finite differences in our DFT code (5 atoms): 58 s on 8 vCPUs (AMD EPYC)."]}